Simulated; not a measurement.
{"formula": "Y4CoNi3", "space_group": "Pmm2", "property": "Bader charges", "method": {"name": "r²SCAN, with Bader's analysis of the density", "program": "our DFT code", "known_error": "In our tests on over 100 crystals, our DFT code's and VASP's mean charges of an element differed by 0.01 e in the median, and by about 0.3 e at most, in perchlorates, where our DFT code's match a calculation with all the electrons."}, "notes": ["A Bader charge is not an oxidation state: in a salt it's usually smaller, and in an alloy it also counts how the atoms share the space.", "Our own script averages the atoms' charges, and gives any maximum of the density on a bond between two like atoms of a non-metal or metalloid to those atoms.", "Electrons between the atoms, as in an electride, count as an atom's unless the density has a maximum there.", "The remaining notes are on the crystal's structure and ground state.", "r²SCAN puts the magnetic metals Cr, Fe and Co too low in energy beside many of their compounds, so one that has been made can seem unstable, most of all where that element is among its competing phases.", "r²SCAN can give a metal moments that are too large, or that the real one lacks, and can choose the wrong order."], "structure": {"cell": {"a": 3.838, "b": 3.944, "c": 10.788}, "sites": [["Y", "1a", 0, 0, 0], ["Y", "1b", 0, 0.5, 0.2755], ["Y", "1c", 0.5, 0, 0.4954], ["Y", "1d", 0.5, 0.5, 0.7811], ["Co", "1a", 0, 0, 0.6979], ["Ni", "1b", 0, 0.5, 0.5695], ["Ni", "1c", 0.5, 0, 0.2056], ["Ni", "1d", 0.5, 0.5, 0.0724]], "relaxed_in": "r²SCAN", "starting_structure": "a calculated one from the Alexandria database"}, "values": {"mean_charges_e": {"Y": 1.49, "Co": -1.43, "Ni": -1.51}, "mean_basin_volumes_Å3": {"Y": 17.2, "Co": 24.1, "Ni": 23.5}}, "ground_state": {"method": "r²SCAN", "program": "our DFT code", "energy_above_hull_meV_per_atom": 28, "magnetic_order": "antiferromagnetic"}, "run_times": {"this_property": ["Our DFT code, r²SCAN single point with Bader charges (16 atoms, 308 k-points, spin-polarised): 1.9 min on 16 vCPUs (AMD EPYC)."]}}